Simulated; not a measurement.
{"property": "capture of carriers at a defect's level", "host": "Hf₀.₅Zr₀.₅O₂ in hafnia's polar orthorhombic form, with Hf and Zr in alternate (001) planes", "formula": "HfZrO4", "space_group": "Pc", "defect": "Ga on a site of Hf next to N on a site of O", "symbol": "Ga_Hf–N_O", "level": "(+2/+1)", "lies_on": "site 2 of O's 4 kinds (2 Hf and 1 Zr at a mean 2.11 Å in the crystal)", "method": "Every value is calculated by DFT, and not measured, in our plane-wave PAW DFT code. Each is under its method's name: the screened hybrid HSE06; DD-r²SCAN, which is r²SCAN with a share of 1/ε∞ = 0.205 of unscreened exact exchange; the middle-range hybrid HISS; or plain r²SCAN, whose gap is too narrow. The cell has 144 sites, on r²SCAN's lattice, with one mean-value k-point and smooth cutoffs centred on 510 eV (HSE06 and HISS) and 540 eV (DD-r²SCAN and r²SCAN). Each charge's start came from a search of many sites, shapes and spins in r²SCAN and HSE06, on an earlier build. HSE06 relaxed those starts. To find two states that a downhill path joins, one charge's structure is then given the other charge and relaxed. Each method relaxed both states at those spins, and followed each along the line through the minima, with closed shells kept unpolarised. Lower electronic states were searched for at both minima's structures, and not at the other points. The points take a looser SCF tolerance than the default, which moved a test's energy by under 0.2 meV. Where the carrier leaves its orbital on the defect, the difference of the two curves is extended as a straight line. Levels have Kumagai and Oba's correction (Phys. Rev. B 89, 195205), and count from that method's own band edges. The ions beyond the cell are added, as a second vibration that a point charge displaces, to the relaxation energies, Huang–Rhys factors, light, barriers and cross-sections. Cross-sections follow Alkauskas, Yan and Van de Walle (Phys. Rev. B 90, 075202), on each method's anharmonic curves. All take HSE06's electron–phonon coupling with the bands within 26 meV of the edge, uncorrected for the cell's charge, and a point charge's Sommerfeld factor at HSE06's harmonic mean mass. That analysis is by our own code. There is no spin–orbit coupling, dispersion term, vibrational entropy or narrowing of the gap by vibrations.", "lab_check": {"result": "This kind missed most of the marks that were set before it was compared with measurements. Only its levels passed. The figures are HSE06's, mostly for Si, Ge and GaN, and no gate oxide or silicon nitride was checked.", "levels": "Passed in HSE06 and DD-r²SCAN, and missed in the other two. 55 of 57 were found, and missed by 0.13 eV on average (10% of the gap), and by up to 0.67. DD-r²SCAN's missed by 0.13, HISS's by 0.18 and r²SCAN's by 0.28. Differences within a host missed by 0.14 eV, which is 90% of their mean size, though those over 0.2 eV had the right sign in 93% of pairs. The only three in oxides (Ga₂O₃ and ZnO) were all about 0.4 eV too shallow (34 to 71% of their depth). HSE06's gaps of GaN and AlN are 8% too narrow, and the other hybrids' 5 to 16% too wide. Oxides' gaps may be further off.", "relaxation_energies": "Missed. 20 were too large by 0.17 eV on average (53% of the measured mean), as an offset and not a factor, and the other hybrids' were larger still. In GaN about 0.07 eV of that comes from how the measured ones are defined. Changes within a host were good to 28%, and those over 0.1 eV had the right sign in 96% of pairs. Ten phonon energies were 37% too low, largely as they leave out the ions beyond the cell.", "light": "Missed. All 16 energies were too low, by 0.45 eV on average (17%; DD-r²SCAN's missed by 12% and HISS's by 11%) and by up to 1.3 in ZnO, though changes over 0.2 eV within a host all had the right sign. Ten widths in GaN were within 11% on average, but their order was unreliable.", "cross_sections": "Missed badly. 30 of 44 got a value. The 16 that release under three times their relaxation energy were off by a median factor of 10, and by up to 10⁵. The other 14 were off by a median factor of about 6,000, and by up to 10¹⁰ or more, nearly all too low, as were all 7 at attractive centres.", "barriers": "Missed. The cross-sections' own had a value for only 11, which missed by 0.02 eV on average, or as much as their size. Of the 16 classical barriers on the curves, 8 were under 0.1 eV, and the rest were 0.12 to 2.3 eV. So a high barrier or a small cross-section here doesn't show that the real capture is slow."}, "known_error": "A random sample, of 69 levels of 25 defects, was repeated in HSE06 in a cell about twice as large, at one k-point. In gaps over 2 eV the levels moved by 0.3% of the gap on average, the relaxation energies by 1.5% of their mean and the barriers by 5% of theirs. In narrower gaps those were 1.3%, 7% and 27%, the last mostly in a few cases. Cross-sections typically moved under twofold, but at worst by over 10⁵ (in Ge). By the later, fuller set of those repeats, about one in nine distances between the minima, and one in seven Huang–Rhys factors, moved by 10% or more. Searching 26 crossings in all coordinates changed their barriers by about 20% of their mean, and lowered 5 by over 0.1 eV. In a small cell, VASP's HSE06 repeated 172 sums of the two relaxation energies to 0.3% of their mean in the wider gaps, and to 0.5% in the narrower. In one more it ended in another electronic state, and was 55% higher. A barrier that rests on an extended curve is rough. Searching 61 defects again, with three times the random moves, found a lower state at 7 of their 183 stable charges (4%).", "definitions": "Q is the mass-weighted distance along the straight line from the higher charge's minimum (x = 0) to the lower's (x = 1). A charge's relaxation energy is its energy at the other's structure above its own minimum. Its phonon energy is from the cell's curvature along Q about that minimum, and its Huang–Rhys factor counts the phonons in its relaxation. A barrier on the curves is the least classical energy at which the two states meet, with the carrier at its band's edge. Tunnelling or a crossing off the line can make a real activation energy far lower, and a repulsive centre's field adds to it. Marcus's is (released − λ)²/4λ, for the mean relaxation energy λ, where the two are within twofold. A capture is inverted if it releases more than the final charge's relaxation energy. Light's energies are vertical ones, between the level and that band's edge. They're given where they lie in the gap and both charges keep the carrier on the defect, and don't show that it glows. A width is at half height, for a Gaussian. It takes one vibration along the line for all those in the cell, and so is narrower than they would give wherever soft and stiff ones both take part. A cross-section is for direct capture by many phonons alone, into one final structure, and is the coefficient over √(3kT/m), with the density-of-states mass. It leaves out capture through excited or hydrogen-like states, other vibrations, Auger capture and light, so a real one can be far larger. The carrier is taken to be in its band, though many oxides trap holes by themselves. A host's atom between the sites, with an empty site beside it, has sometimes just swung aside by about 1 Å, with its bonds whole. A small v is a vacancy.", "notes_with_values_in_HSE06_unless_they_name_another_method": ["In this host HSE06 traps a hole with no defect, about 0.35 eV from its band's edge. So a defect binds one only by as much as its level is deeper than that.", "Some of these results are doubtful; see the notes after them."], "band_gap_eV": {"HSE06": 5.62, "DD-r²SCAN": 6.33, "HISS": 6.49, "r²SCAN": 4.47}, "level_above_valence_band_eV": {"HSE06": 1.94, "DD-r²SCAN": 2.08, "HISS": 2.45, "r²SCAN": 1.0}, "distance_between_the_minima_u½Å": {"HSE06": 5.49, "DD-r²SCAN": 6.88, "HISS": 5.44, "r²SCAN": 5.46}, "longest_move_of_an_atom_Å": {"HSE06": 0.93, "DD-r²SCAN": 0.98, "HISS": 0.92, "r²SCAN": 0.92}, "part_of_each_relaxation_energy_from_ions_beyond_the_cell_eV": 0.29, "states": [{"charge": 2, "net_spin_μB": 0, "structure_in_HSE06": "One N lies between the sites, with 2 O at 1.44 to 1.45 Å, 1 Ga at 1.90 Å and 1 Hf at 2.86 Å. One Ga lies 0.69 Å from a 7-fold site of Hf, with 4 O at 1.87 to 2.01 Å and 1 N at 1.90 Å. A 3-fold site of O is empty, 1.62 Å from the N and 2.58 Å from the Ga. Those two atoms are 1.90 Å apart.", "relaxation_energy_eV": {"HSE06": 2.27, "DD-r²SCAN": 2.36, "HISS": 2.63, "r²SCAN": 1.72}, "phonon_energy_meV": {"HSE06": 78, "DD-r²SCAN": 61, "HISS": 87, "r²SCAN": 68}, "Huang_Rhys_factor": {"HSE06": 29.0, "DD-r²SCAN": 38.0, "HISS": 30.0, "r²SCAN": 25.0}}, {"charge": 1, "net_spin_μB": 1, "structure_in_HSE06": "One N lies between the sites, with 1 O at 1.37 Å, 1 Ga at 1.92 Å and 1 Zr at 2.40 Å. One Ga lies 0.46 Å from a 7-fold site of Hf, with 4 O at 1.86 to 2.14 Å and 1 N at 1.92 Å. A 3-fold site of O is empty, 1.19 Å from the N and 2.42 Å from the Ga. Those two atoms are 1.92 Å apart.", "relaxation_is_a_rough_one_from_an_extended_curve_in": "HSE06 and r²SCAN", "relaxation_energy_eV": {"HSE06": 4.46, "DD-r²SCAN": 3.94, "HISS": 3.99, "r²SCAN": 3.83}, "phonon_energy_meV": {"HSE06": 39, "DD-r²SCAN": 36, "HISS": 41, "r²SCAN": 38}, "Huang_Rhys_factor": {"HSE06": 110.0, "DD-r²SCAN": 100.0, "HISS": 95.0, "r²SCAN": 97.0}}], "electron_capture": {"reaction": "Ga_Hf–N_O(+2) + e⁻ → Ga_Hf–N_O(+1)", "centre": "attractive", "energy_released_eV": {"HSE06": 3.68, "DD-r²SCAN": 4.25, "HISS": 4.05, "r²SCAN": 3.47}, "barrier_rests_on_an_extended_curve_in": "HSE06, DD-r²SCAN, HISS and r²SCAN", "barrier_on_the_curves_eV": {"HSE06": 0.08, "DD-r²SCAN": 0.08, "r²SCAN": 0.02}, "Marcus's_barrier_eV": {"HSE06": 0.01, "DD-r²SCAN": 0.1, "HISS": 0.04}, "emitted_light_eV": {"DD-r²SCAN": 0.31, "HISS": 0.06}, "no_cross_section": "No usable electron–phonon coupling was obtained."}, "hole_capture": {"reaction": "Ga_Hf–N_O(+1) + h⁺ → Ga_Hf–N_O(+2)", "centre": "repulsive", "energy_released_eV": {"HSE06": 1.94, "DD-r²SCAN": 2.08, "HISS": 2.45, "r²SCAN": 1.0}, "barrier_on_the_curves_eV": {"HSE06": 0.06, "DD-r²SCAN": 0.06, "HISS": 0.02}, "Marcus's_barrier_eV": {"HSE06": 0.15, "DD-r²SCAN": 0.09, "HISS": 0.06}, "absorbed_light_that_frees_the_carrier_eV": {"DD-r²SCAN": 6.02, "HISS": 6.43}, "no_cross_section": "No usable electron–phonon coupling was obtained."}, "agreement_between_methods": {"the_level_lies": {"in the gap's lower half": "HSE06, DD-r²SCAN, HISS and r²SCAN"}, "the_lower_barrier_on_the_curves_is": {"neither, within 0.05 eV or both too high": "HSE06 and DD-r²SCAN", "the hole's": "HISS", "the electron's": "r²SCAN"}, "the_electron's_capture_is": {"not inverted": "HSE06 and r²SCAN", "inverted": "DD-r²SCAN and HISS"}, "the_hole's_capture_is": {"not inverted": "HSE06, DD-r²SCAN, HISS and r²SCAN"}, "range_of_λ_among_the_hybrids_as_percent_of_its_mean": 6}, "atoms_in_HSE06": {"orbital_that_takes_the_carrier": "By Löwdin's projections at x = 0.5 and one k-point, which can make like atoms differ, it has 53% on N1 (mostly p), 20% on O2 (mostly p) and 10% on O1 (mostly p), and 1% on the half of the atoms that is furthest from the defect.", "bonds_and_near_distances_that_change_most_Å_from_+2_to_+1": ["O2–N1 1.449 → 2.791", "Zr1–N1 3.292 → 2.399", "Zr2–N1 3.007 → 3.667", "O1–Zr1 3.340 → 2.942", "Zr3–O2 2.260 → 2.040", "Hf2–N1 2.861 → 3.059"], "columns": "atom | place at x = 0, in Å from the defect's middle | move to x = 1, in Å | moments at x = 0 and 1, in μB | Bader charges likewise", "nearest_atoms": ["N1 | 0.60 0.42 0.33 | -0.17 0.10 -0.91 | 0.00 0.69 | -0.23 -0.47", "Ga1 | 0.08 -1.39 0.18 | 0.05 0.23 0.11 | 0.00 0.02 | 1.96 1.97", "O1 | 1.89 0.38 -0.32 | -0.10 0.13 -0.32 | 0.00 0.14 | -0.94 -0.90", "O2 | 0.85 0.44 1.75 | -0.08 -0.16 0.43 | 0.00 0.02 | -0.94 -1.31", "O3 | -1.18 -1.80 1.50 | 0.00 0.04 -0.03 | 0.00 0.00 | -1.36 -1.36", "O4 | 1.29 -2.14 -1.09 | -0.01 0.06 0.02 | 0.00 0.01 | -1.38 -1.38", "O5 | -1.39 -1.75 -1.06 | -0.01 -0.01 -0.01 | 0.00 0.01 | -1.38 -1.37", "O6 | 1.44 -2.12 1.48 | -0.01 0.02 -0.02 | 0.00 0.00 | -1.38 -1.38", "O7 | -1.35 3.04 -1.03 | -0.02 0.03 0.00 | 0.00 0.00 | -1.41 -1.40", "Hf1 | -2.56 2.03 0.32 | -0.01 0.01 -0.01 | 0.00 0.00 | 2.76 2.75", "Zr1 | -0.05 2.05 -2.46 | 0.03 -0.06 0.04 | 0.00 0.01 | 2.72 2.71", "O8 | -3.19 0.32 -0.52 | 0.00 0.00 0.00 | 0.00 0.00 | -1.38 -1.39", "O9 | -1.83 0.96 1.96 | -0.03 0.00 -0.01 | 0.00 0.00 | -1.36 -1.37", "Hf2 | 2.92 2.10 0.26 | -0.01 0.01 -0.02 | 0.00 0.02 | 2.78 2.77", "O10 | 0.74 0.28 -2.98 | 0.06 0.01 -0.17 | 0.00 0.03 | -1.36 -1.34", "Zr2 | -0.14 2.04 2.75 | 0.03 -0.10 0.01 | 0.00 0.00 | 2.76 2.73", "Zr3 | 2.54 -0.73 2.70 | -0.06 0.05 0.05 | 0.00 0.00 | 2.75 2.74"]}, "curves_in_HSE06": {"columns": "x | Q in u½Å | the cell's energy in eV above its own minimum, of Ga_Hf–N_O(+2) | of Ga_Hf–N_O(+1). Brackets mark a point that the curve leaves out, as one charge's electrons are changing their state there or before it, and a dash one that wasn't obtained.", "points": ["-0.27 | -1.46 | 2.676 | –", "-0.21 | -1.17 | 1.457 | –", "-0.15 | -0.84 | 0.621 | –", "-0.12 | -0.66 | 0.343 | (3.780)", "0.00 | 0.00 | 0.000 | (3.364)", "0.12 | 0.69 | 0.182 | (3.091)", "0.25 | 1.37 | 0.524 | 2.367", "0.38 | 2.06 | 0.873 | 1.627", "0.50 | 2.74 | 1.182 | 1.053", "0.62 | 3.43 | 1.441 | 0.618", "0.75 | 4.11 | 1.650 | 0.293", "0.88 | 4.80 | 1.819 | 0.079", "1.00 | 5.49 | 1.982 | 0.000", "1.17 | 6.42 | 2.312 | 0.173", "1.31 | 7.19 | 2.803 | 0.626", "1.45 | 7.97 | 3.595 | 1.424", "1.59 | 8.75 | 4.769 | 2.625"]}, "host_crystal": {"primitive_cell_Å": ["0.0000 5.0511 0.0000", "-0.0077 0.0000 5.0781", "5.2654 0.0000 -0.0080"], "supercell_matrix": [[-2, 1, -1], [1, -2, -1], [-1, -2, 1]], "nearest_image_Å": 12.5, "means_over_directions_in_r²SCAN": {"optical_permittivity": 4.88, "static_permittivity": 23.6, "mean_longitudinal_optical_phonon_meV": 83}, "masses_of_one_band_and_valley_in_HSE06": {"electron": {"density_of_states": 1.8, "harmonic_mean": 1.8}, "hole": {"density_of_states": 2.5, "harmonic_mean": 1.7}}}, "notes_on_the_results": {"notes_with_values_in_HSE06_unless_they_name_another_method": ["This Ga_Hf–N_O(+2) lies 0.10 eV above the lowest that was found at that charge, which lies on site 4 of O's 4 kinds (2 Hf and 2 Zr at a mean 2.19 Å in the crystal). The level between the two charges' lowest states, which needs a change of site, is at 2.04 eV from the valence band's edge.", "In Ga_Hf–N_O(+2), N has left its site.", "At the other charge's structure Ga_Hf–N_O(+2) has a lower electronic state than the one whose values are given: by 0.31 eV in HSE06 (net spin 2 μB), 0.53 eV in DD-r²SCAN (net spin 2 μB), 0.44 eV in HISS (net spin 2 μB) and 0.31 eV in r²SCAN (net spin 2 μB).", "In Ga_Hf–N_O(+1), N has left its site.", "In HSE06 and HISS the carrier changes its orbital on the defect between the minima. The curves keep to one orbital, so barriers beyond that change are less sure.", "In HSE06, DD-r²SCAN, HISS and r²SCAN an atom moves by over 0.6 Å, so one straight vibration describes the change only roughly.", "In DD-r²SCAN an atom ended over 0.25 Å from its start, so the values are for another structure than HSE06's.", "In DD-r²SCAN the carrier moves to other atoms on the way to the conduction band, and the curves follow it. Its first orbital might give a lower barrier."]}, "run_times": ["HSE06 relaxation and search for lower electronic states in our DFT code, 4 runs (144 atoms): 30 to 52 s each on one H100.", "HSE06 in our DFT code: both charges' relaxations, the points of both curves, and the searches for lower electronic states (144 atoms): 434 s on one H100.", "HSE06 relaxation of the perfect supercell, and band edges in the primitive cell, in our DFT code (144 atoms): 24 s on one H200.", "HSE06 electron–phonon couplings with the band edges in our DFT code (144 atoms): 60 s on one H100.", "DD-r²SCAN in our DFT code: both charges' relaxations, the points of both curves, and the searches for lower electronic states (144 atoms): 436 s on one H100.", "DD-r²SCAN relaxation of the perfect supercell, and band edges in the primitive cell, in our DFT code (144 atoms): 24 s on one H200.", "HISS in our DFT code: both charges' relaxations, the points of both curves, and the searches for lower electronic states (144 atoms): 422 s on one H100.", "HISS relaxation of the perfect supercell, and band edges in the primitive cell, in our DFT code (144 atoms): 34 s on one H200.", "r²SCAN in our DFT code: both charges' relaxations, the points of both curves, and the searches for lower electronic states (144 atoms): 1,101 s on 32 vCPUs (Intel Xeon 6975P-C).", "r²SCAN relaxation of the perfect supercell, and band edges in the primitive cell, in our DFT code (144 atoms): 17 s on 32 vCPUs (AMD EPYC)."]}